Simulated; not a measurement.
{"formula": "In2O3", "space_group": "Ia-3", "property": "vacancy", "of": {"defect": "O vacancy", "charge": 0}, "method": {"name": "r²SCAN supercell, relaxed in a fixed cell", "program": "dft", "known_error": "In 25 pure metals the vacancy's energy was 0.3 eV from the measured one on average and up to 1.1 eV off, and O's in twelve oxides 0.8 eV and up to 1.9; no alloy or metallic compound was checked, and of magnetic compounds only two oxides, whose O vacancies were 0.3 and 0.9 eV too high."}, "notes": ["It is in a supercell of 80 atoms that repeats every 10.2 Å.", "In the compound the chemical potential of O is at most its element's, and wherever it is lower, the vacancy costs less by as much.", "This functional tends to spread electrons that may really be localised, with a distortion and a deep level, and no starting structure was made to localise one.", "Only the neutral defect was calculated, though in a crystal with a gap a charged one may cost less.", "The remaining notes are on the crystal's structure and ground state.", "The gap of an oxide of Zn, Cd, In or tetravalent Sn in r²SCAN is often half the real one."], "caution": "Some of these results are doubtful; see the notes after them.", "values": {"formation_energy_with_its_atom_put_in_its_element_eV": 4.04, "the_same_with_no_atom_moved_eV": 4.2, "element_as": "O₂ molecules", "change_of_net_moment_muB": 0.0}, "structure": {"cell": {"a": 10.158}, "sites": [["In", "8a", 0, 0, 0], ["In", "24d", 0.2839, 0, 0.25], ["O", "48e", 0.0954, 0.1401, 0.6321]], "relaxed_in": "r²SCAN", "starting_structure": "a measured one from the Crystallography Open Database"}, "ground_state": {"method": "r²SCAN", "program": "dft", "energy_above_hull_meV_per_atom": 0, "magnetic_order": "none"}, "notes_on_the_results": {"notes": ["Relaxing moves the nearest atoms: 4 In by between 0.13 Å inwards and 0.07 Å outwards.", "The crystal's gap in r²SCAN is 1.66 eV, and the vacancy leaves 2.0 electrons in the conduction band or near it. Electrons or holes crowd the band of so small a cell, and an estimate of that, 0.18 eV, has been taken off the energy. Even so, the vacancy's energy can lie 0.5 eV from a lone one's.", "A learned potential (PET-OMat) gave DFT its first guess, and found no other low minimum by pushing the atoms around this vacancy."]}, "run_times": {"this_property": ["The learned potential PET-OMat, relaxations of a supercell with a vacancy (79 atoms, 1 defect position): 51 s on 16 vCPUs (AMD EPYC).", "r²SCAN relaxation in a fixed cell (79 atoms, 2×2×2 k-mesh, 5 steps): 7.0 min on 16 vCPUs (Intel Xeon).", "r²SCAN relaxation in a fixed cell (80 atoms, 2×2×2 k-mesh, 4 steps): 11 s on one H100 GPU.", "r²SCAN single point, 2 runs (79 atoms): 2.0 min (3×3×3 k-mesh) and 3.9 min (2×2×2 k-mesh, spin-polarised) on 16 vCPUs (Intel Xeon).", "r²SCAN single point, 2 runs (79 atoms, 2×2×2 k-mesh): 4 s and 10 s (spin-polarised) on one H100 GPU.", "r²SCAN single point, 2 runs (40 atoms): 17 s (16 k-points) and 23 s (54 k-points) on 4 vCPUs (Intel Xeon).", "Together these used 3.7 vCPU-hours and 25 s of an H100.", "Its runs, timed or not, include those on the perfect crystal, but not any shared ones behind its element's energy."]}}